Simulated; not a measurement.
{"formula": "K2La2US6", "space_group": "C2/m", "property": "relaxed structure and formation energy", "method": {"name": "r²SCAN+rVV10", "program": "dft", "known_error": "On compounds of Pa to Cm in our tests, with or without rVV10, it missed over 50 measured formation enthalpies by 0.07 to 0.08 eV per atom and 147 volumes by 2.2% on average. Its competing phases and elements may have used any of our builds. Put on one zero, their energies agreed within 0.13 meV per atom in nine of ten, but about one magnetic run in fifty ended in another state."}, "notes": ["A learned potential took the relaxation's first steps, and DFT finished it. No distortion of lower symmetry was looked for, except any that an order of spins or orbitals brings, so the crystal may be unstable against one.", "The values with spin–orbit coupling rest on a further run, with no atom moved and the spins started along c. All the others leave it out. With Pa to Cm we haven't tested the coupling's effect on the formation energy against measurement, and it can differ much between functionals and between programs.", "The hull is built from a list of measured and predicted phases of these elements, in the same method. Most of those were relaxed by a learned potential and then loosely by DFT, which in a few left the potential's cell as it was.", "In our tests the cohesive energies of Th to Cm missed by up to 1 eV per atom.", "A label such as S1 counts that element's sites, in the structure's order.", "The formation energy is relative to bcc K, double hcp La, α-U and orthorhombic S₈.", "Our list of phases has no other structure of this formula, so none was compared.", "A partly filled 5f shell has several states in r²SCAN, and a calculation can end in one that is up to 0.1 eV per atom above the lowest, with another gap and another ranking of the magnetic orders.", "The moments on uranium are the spins alone, without the orbital moment, which opposes the spin and is usually as large or larger. The real moments on uranium, and their order, may be quite different, or they may vanish.", "Uranium has no stable isotope, so this crystal is radioactive.", "Its gap is called direct or indirect in the zone of the magnetic cell, which is twice as large as the crystal's primitive cell and folds its bands. r²SCAN puts the filled 5f levels of uranium too high and the empty ones too low, so the real gap may be much wider than r²SCAN's.", "With spin–orbit coupling a gap in r²SCAN+rVV10 is usually too narrow, so it needn't be nearer the real one than the gap without.", "r²SCAN+rVV10 can choose the wrong magnetic order, or give one to a crystal that really has none."], "caution": "Some of these results are doubtful; see the notes after them.", "values": {"formation_energy_eV_per_atom": -2.062, "energy_above_hull_meV_per_atom": 61, "cohesive_energy_eV_per_atom": 5.22, "band_gap_eV": 0.97, "gap_is_direct": true, "least_direct_gap_eV": 0.97, "density_g_per_cm3": 3.91, "volume_Å3_per_atom": 30.39, "magnetic_order": "antiferromagnetic", "kind_of_order_is_decided_in_this_method": false, "net_moment_μB_per_formula_unit": 0.0, "formation_energy_with_spin_orbit_eV_per_atom": -2.063, "band_gap_with_spin_orbit_eV": 0.78, "dimensions_of_bonding": 3, "is_polar": false, "nearest_neighbours_Å": {"U–S": 2.7, "La–S": 2.87, "K–S": 3.22}, "neighbours": {"K": "6 S (4 at 3.22 and 2 at 3.30 Å) [KS₆ octahedron, angles 76 to 101°]", "La": "6 S (2 at 2.87, 2 at 2.90 and 2 at 2.91 Å) [LaS₆ octahedron, angles 80 to 98°]", "U": "6 S (2 at 2.70 and 4 at 2.75 Å) [US₆ octahedron, angles 86 to 94°]", "S1": "1 U at 2.70 Å, 2 La at 2.90 Å and 2 K at 3.22 Å", "S2": "1 U at 2.75 Å, 2 La at 2.87 and 2.91 Å and 2 K at 3.22 and 3.30 Å"}, "lowest_mixture_of_other_formulas": [{"formula": "KLaS2", "space_group": "R-3m", "share_of_atoms": 0.364, "formation_energy_eV_per_atom": -2.205, "structure_is_from": "the Materials Project"}, {"formula": "La2US5", "space_group": "Pnma", "share_of_atoms": 0.364, "formation_energy_eV_per_atom": -2.323, "structure_is_from": "the Materials Project"}, {"formula": "K2US3", "space_group": "C2/m", "share_of_atoms": 0.273, "formation_energy_eV_per_atom": -1.746, "structure_is_by_analogy": true}], "energy_above_that_mixture_meV_per_atom": 61}, "structure": {"cell": {"a": 7.31, "b": 12.549, "c": 7.687, "beta": 108.55}, "sites": [["K", "4g", 0, 0.17, 0], ["La", "4h", 0, 0.3345, 0.5], ["U", "2c", 0, 0, 0.5], ["S", "4i", 0.2428, 0, 0.298], ["S", "8j", 0.2247, 0.1608, 0.702]], "relaxed_in": "r²SCAN+rVV10", "before_relaxation": {"source": "a calculated one from the Alexandria database", "space_group": "C2/m", "cell": {"a": 7.327, "b": 12.569, "c": 7.845, "beta": 108}, "sites": [["K", "4g", 0, 0.1688, 0], ["La", "4h", 0, 0.3343, 0.5], ["U", "2c", 0, 0, 0.5], ["S", "4i", 0.244, 0, 0.303], ["S", "8j", 0.2215, 0.1601, 0.6967]]}}, "notes_on_the_results": {"notes": ["Through its 6 S, La shares edges with 3 La and 3 U. Through its 6 S, U shares edges with 6 La. That count leaves out K.", "The magnetic order is undecided, since the lowest states are too close to rank with confidence.", "The gap depends on the order: in r²SCAN+rVV10 and on the same k-points, another state, with a net moment of 2.0 μB per formula unit, has a gap that is 0.10 eV narrower.", "In its magnetic order, a distortion strains the crystal by up to 0.2%, which is averaged out in the structure that is given."]}, "run_times": {"relaxation_and_ground_state": ["The learned potential PET-OMat, first guess at the structure, which DFT may not use (11 atoms): 6 s on 4 vCPUs (AMD EPYC).", "r²SCAN+rVV10 single point, 2 runs (11 atoms): 9 s (63 k-points, light settings) and 17 s (30 k-points, spin-polarised) on 4 vCPUs (Intel Xeon).", "r²SCAN+rVV10 single point, 12 runs (spin-polarised): from 7 s (11 atoms, 4×4×4 k-mesh, light settings) to 2.3 min (22 atoms, 60 k-points) on 16 vCPUs, summing to 5.9 min.", "r²SCAN+rVV10 relaxation, 2 runs (spin-polarised): 2.9 min (11 atoms, 63 k-points, 8 steps) and 9.7 min (22 atoms, 32 k-points, 5 steps) on 16 vCPUs (Intel Xeon).", "r²SCAN+rVV10 single point with band energies, 3 runs (22 atoms, spin-polarised): from 25 s (18 k-points, bands at 14 k-points) to 1.8 min (60 k-points, bands at 129 k-points) on 16 vCPUs, summing to 2.9 min.", "r²SCAN+rVV10+SOC single point with band energies, 2 runs (22 atoms, 18 k-points): 1.8 min (with a search for the band edges over many further k-points) and 2.3 min (bands at 14 k-points) on 16 vCPUs (Intel Xeon).", "Together these used 6.8 vCPU-hours."]}}